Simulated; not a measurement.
{"formula": "Mn3AgN", "space_group": "Pm-3m", "property": "magnetocrystalline anisotropy and orbital moments", "method": {"name": "r²SCAN with spin–orbit coupling, by second variation with a local stand-in for r²SCAN's exchange–correlation kernel in the spins' response", "program": "dft", "known_error": "We haven't tested its orbital moments against measurements."}, "notes": ["Orbital moments are means over a site's atoms, within atomic spheres, in second variation, and positive where parallel to the atom's spin.", "The finest k-mesh has 729 points, with 49 empty bands and a smearing of 0.1 eV.", "The remaining notes are on the crystal's structure and ground state.", "r²SCAN can give a metal moments that are too large, or that the real one lacks, and can choose the wrong order.", "r²SCAN's large moments on Mn made several metals' volumes over 5% too large in our tests."], "values": {"anisotropy_constant_MJ_per_m3": null, "spin_magnetisation_T": 1.96, "orbital_moments_μB": {"spins along a": {"Ag": 0.022}}}, "structure": {"cell": {"a": 4.024}, "sites": [["Mn", "3c", 0, 0.5, 0.5], ["Ag", "1a", 0, 0, 0], ["N", "1b", 0.5, 0.5, 0.5]], "relaxed_in": "r²SCAN", "starting_structure": "a measured one from the Crystallography Open Database"}, "ground_state": {"method": "r²SCAN", "program": "dft", "energy_above_hull_meV_per_atom": 0, "magnetic_order": "ferromagnetic"}, "notes_on_the_results": {"notes": ["Spin–orbit coupling is added to the collinear state by second variation. In r²SCAN the spin moments within atomic spheres are Mn 3.30, N −0.07 μB.", "The crystal and its order are cubic, so to second order in the coupling no direction is favoured. The fourth-order constant that is left isn't calculated. In a metal it is usually some hundredths of a MJ/m³, but can be much more where an atom has a large orbital moment."]}, "run_times": {"this_property": ["r²SCAN single point with force-theorem magnetic anisotropy (5 atoms, 9×9×9 k-mesh, spin-polarised): 21 s on 4 vCPUs (AMD EPYC)."]}}